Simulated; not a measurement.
{"material": "Two layers of WS₂, parallel, at −4% biaxial strain", "series": ["Two layers of WS₂, parallel: the biaxial strain changes"], "method": "Plane-wave PAW DFT in VASP, with static nuclei and a dipole correction, for a free-standing stack. It's relaxed in r²SCAN+rVV10 at 380 eV and 12×12 k-points, and again in each of rev-vdW-DF2, optB86b-vdW and LDA, on that method's own lattice. The lattice is the lone layer's, with the stated strain (positive is tensile). HSE06-D3(BJ) gives single points on the r²SCAN+rVV10 structures, at 350 eV and 9×9 k-points. Levels are generalised Kohn–Sham ones, on the mesh and the lines of symmetry, or for HSE06 on its mesh and at the main method's edges and valleys. Spin–orbit coupling is left out unless it's named, and starts with spin were tried in r²SCAN+rVV10. Each layer's type of structure is assumed, and it may never have been made in that form. The whole upper layer is shifted along the cell's long diagonal, and at each shift only its mean place in the plane is held. Each stacking keeps its symmetry, which in the hollows is threefold. Barriers and stresses are read from a Fourier series through those energies and slopes. Real bilayers switch by moving their walls, so the barrier gives no coercive field. The FFT grids are set by hand, so that compared runs share them, and VASP warns wherever one is under its accurate size.", "definitions": "In the eclipsed stacking the facing anions lie over each other, and the hollow ones are a third and two thirds of the cell's long diagonal from it. A stacking's letters are its planes' sites from the bottom, with capitals for the anions and a space between layers. Two layers are parallel if the sites run the same way from the first plane of each to its second. The binding energy is against the layers alone on the same lattice, per area of one interface, and a spacing is between the facing planes of atoms. The potential's step is the electrostatic potential in the vacuum above less that below, and so is positive where the dipole points up. An electron's vacuum level is that much higher below than above. The polarisation is the dipole per area, which is ε₀ times the step. The moved electrons are those that cross the middle of a gap as the layers are put together.", "known_errors": ["Against measurements, r²SCAN+rVV10's mean absolute error, as a share of their mean, is 16% for the steps of BN's and four dichalcogenides' parallel stacks of 2 to 6 layers (chiefly Wang et al., arXiv:2108.07659, and Cao et al., arXiv:2407.20303; 14 values, mostly too low; 18% in changes between like cases, with 13 of 16 the right way; mark met); 2.8% for a BN bilayer's steps up to 1.7 GPa (arXiv:2609.30491; 5 values, mostly too high; 13% in changes between like cases, with 10 of 10 the right way; mark met); 6% for the splittings at K between the layers of WSe₂ (2 values; 36% in changes between like cases, with 1 of 1 the right way; mark met); 7% for bilayers' shear modes (10 values, mostly too low; 29% in changes between like cases, with 4 of 4 the right way; mark met); 6% for their breathing modes (7 values, mostly too low; 48% in changes between like cases, with 5 of 5 the right way; mark met); 51% for a shear wall's width in WS₂ (Weston et al., arXiv:1911.12664, who don't define it; 1 value, too high; mark missed); 0.3% for hexagonal layers' lattice constants, against their bulk crystals' (11 values, mostly too high; 2.2% in changes between like cases, with 53 of 53 the right way; mark met); 1.6% for the distances between layers' middles, against their bulk crystals' (13 values, mostly too high; 3.4% in changes between like cases, with 67 of 67 the right way; mark met). The marks are our own, and were set beforehand.", "Barriers and binding energies weren't checked against measurements. In an early sample of these bilayers, the bridge's energy differs from the RPA's by 6% (40 cases, and 30% at worst) in r²SCAN+rVV10, and by 77% (40 cases, mostly above, and 124% at worst) in HSE06-D3(BJ). Neither the RPA nor HSE06-D3(BJ) has its own spacings, on which that energy depends steeply.", "The LDA has no long-range dispersion. Its binding energies in an early sample of bilayers differ from r²SCAN+rVV10's by 34% (144 cases, mostly below, and 50% at worst).", "In an early sample, Quantum ESPRESSO differs from VASP by 7% (47 cases, mostly below, and at worst −9.9 against +1.9 mV) in the step, and 11% (56 cases, mostly below, and 18% at worst) in the bridge's energy. Each such percentage is the sum of the differences' sizes over the sum of the values'. A later case can differ by more than the sample's worst.", "A Janus layer's own step differs between the codes through Quantum ESPRESSO's potentials, which were made for PBE. In one MoSSe layer its step is 11% under VASP's with PseudoDojo's and 5% over with SG15's, while harder potentials move VASP's by under 2%.", "Band edges and gaps weren't checked against measurements. These methods' gaps, HSE06's included, are usually under a free layer's quasiparticle gap."], "layers_from_the_bottom": [{"layer": "WS₂", "structure": "trigonal prismatic (H)", "r²SCAN+rVV10": {"own_lattice_constant_A": 3.173, "strain_percent": -4.0, "size_of_its_own_step_V": 0.0}}], "symmetry": "The two hollow stackings are each other's mirror images, with the same energy and opposite dipoles. So only the first is listed, and the bridge and the eclipsed stacking have no vertical dipole.", "lattice_constant_A": {"r²SCAN+rVV10": 3.046, "rev-vdW-DF2": 3.043, "optB86b-vdW": 3.042, "LDA": 3.006}, "binding_energy_in_the_lower_hollow_meV_per_A2": {"r²SCAN+rVV10": 22.85, "LDA": 11.77}, "stackings": {"first hollow": {"sites": "AbA BcB", "spacing_A": {"r²SCAN+rVV10": 3.188, "rev-vdW-DF2": 3.101, "optB86b-vdW": 3.124, "LDA": 3.005}, "potential's_step_mV": {"r²SCAN+rVV10": -40.3, "rev-vdW-DF2": -46.4, "optB86b-vdW": -42.8, "LDA": -59.5, "HSE06-D3(BJ)": -36.1}, "upward_force_left_on_the_upper_layer_eV_per_A_per_cell": {"HSE06-D3(BJ)": -0.146}, "electrons_moved_up_1e12_per_cm2": {"r²SCAN+rVV10": [1.17]}, "rise_of_the_mean_potential_at_the_atoms_between_the_layers_mV": {"r²SCAN+rVV10": -38.8, "rev-vdW-DF2": -44.3, "rev-vdW-DF2 with spin–orbit coupling": -43.9, "optB86b-vdW": -40.8, "LDA": -56.3, "HSE06": -34.9}, "shear_mode_of_rigid_layers_per_cm": {"r²SCAN+rVV10": 15.7, "rev-vdW-DF2": 16.8, "optB86b-vdW": 16.3, "LDA": 18.5}, "breathing_mode_of_rigid_layers_per_cm": {"r²SCAN+rVV10": 28.3, "rev-vdW-DF2": 29.1, "optB86b-vdW": 28.4, "LDA": 27.8}, "gap_eV": {"r²SCAN+rVV10": 1.744, "rev-vdW-DF2": 1.503, "rev-vdW-DF2 with spin–orbit coupling": 1.214, "optB86b-vdW": 1.514, "LDA": 1.473, "HSE06": 2.172}, "valence_and_conduction_edges_against_the_vacuum_above_eV": {"r²SCAN+rVV10": [-5.794, -4.049], "rev-vdW-DF2": [-5.784, -4.281], "rev-vdW-DF2 with spin–orbit coupling": [-5.605, -4.391], "optB86b-vdW": [-5.734, -4.22], "LDA": [-5.802, -4.33], "HSE06": [-5.974, -3.802]}, "their_places": {"r²SCAN+rVV10": ["K, with 0% and 100% on the layers from the bottom", "0.51 of the way from Γ to K, with 56% and 44% on the layers from the bottom"], "rev-vdW-DF2 with spin–orbit coupling": ["K, with 1% and 99% on the layers from the bottom", "0.54 of the way from Γ to K, with 57% and 43% on the layers from the bottom"], "HSE06": ["K, with 0% and 100% on the layers from the bottom", "0.51 of the way from Γ to K, with 55% and 45% on the layers from the bottom"]}, "splitting_of_the_top_two_filled_levels_at_K_meV": {"r²SCAN+rVV10": 45.0, "rev-vdW-DF2": 53.0, "rev-vdW-DF2 with spin–orbit coupling": 53.0, "optB86b-vdW": 48.0, "LDA": 68.0, "HSE06": 41.0}}, "bridge": {"sites": "midway between the hollows", "energy_over_the_first_hollow_meV_per_cell": {"r²SCAN+rVV10": 11.64, "LDA": 14.52, "HSE06-D3(BJ)": 23.19}, "spacing_A": {"r²SCAN+rVV10": 3.282, "LDA": 3.142}, "upward_force_left_on_the_upper_layer_eV_per_A_per_cell": {"HSE06-D3(BJ)": -0.138}}, "eclipsed": {"sites": "AbA AbA", "energy_over_the_first_hollow_meV_per_cell": {"r²SCAN+rVV10": 57.47, "optB86b-vdW": 56.47, "LDA": 53.61, "HSE06-D3(BJ)": 111.51}, "spacing_A": {"r²SCAN+rVV10": 3.706, "rev-vdW-DF2": 3.639, "optB86b-vdW": 3.646, "LDA": 3.68}, "upward_force_left_on_the_upper_layer_eV_per_A_per_cell": {"HSE06-D3(BJ)": -0.115}}}, "sliding_between_the_hollows": {"change_in_the_step_from_the_first_to_the_second_mV": {"r²SCAN+rVV10": 80.6, "rev-vdW-DF2": 92.9, "optB86b-vdW": 85.7, "LDA": 119.1, "HSE06-D3(BJ)": 72.2}, "half_the_change_in_polarisation_pC_per_m": {"r²SCAN+rVV10": 0.357, "rev-vdW-DF2": 0.411, "optB86b-vdW": 0.379, "LDA": 0.527, "HSE06-D3(BJ)": 0.32}, "methods_agree_on_that_change's_sign": "yes", "barrier_from_the_lower_hollow_meV_per_cell": {"r²SCAN+rVV10": 11.64, "LDA": 14.52}, "barrier_from_the_lower_hollow_meV_per_A2": {"r²SCAN+rVV10": 1.448, "LDA": 1.856}, "largest_shear_stress_out_of_the_lower_hollow_MPa": {"r²SCAN+rVV10": 415.0, "optB86b-vdW": 438.0, "LDA": 548.0}}, "lone_wall_between_opposite_domains": {"model": "These are worked out from each method's sliding curve and the layer's stiffness, by the continuum Frenkel–Kontorova model of two flat sheets that share the strain, and not from a cell with a wall in it. A shear wall runs along the slip, and a tensile one across it. The width is the slip over its steepest gradient.", "layer's_C11_and_C12_N_per_m": {"r²SCAN+rVV10": [212.5, 44.4], "rev-vdW-DF2": [203.2, 40.4], "optB86b-vdW": [204.3, 40.7], "LDA": [213.8, 40.8]}, "shear_wall's_energy_eV_per_nm": {"r²SCAN+rVV10": 1.022, "rev-vdW-DF2": 1.064, "optB86b-vdW": 1.036, "LDA": 1.174}, "shear_wall's_width_nm": {"r²SCAN+rVV10": 5.29, "rev-vdW-DF2": 4.93, "optB86b-vdW": 5.08, "LDA": 4.68}, "tensile_wall's_energy_eV_per_nm": {"r²SCAN+rVV10": 1.625, "rev-vdW-DF2": 1.681, "optB86b-vdW": 1.638, "LDA": 1.845}, "tensile_wall's_width_nm": {"r²SCAN+rVV10": 8.42, "rev-vdW-DF2": 7.79, "optB86b-vdW": 8.03, "LDA": 7.36}}, "r²SCAN+rVV10_along_the_long_diagonal": {"shift_from_the_eclipsed_stacking_A": [0.0, 0.879, 1.759, 2.199, 2.638], "energy_meV_per_cell": [57.47, 35.27, 0.0, 6.6, 11.64], "spacing_A": [3.706, 3.487, 3.188, 3.24, 3.282], "potential's_step_mV": [0.0, -6.8, -40.3, -25.9, 0.0]}, "r²SCAN+rVV10_structure_in_the_first_hollow": {"cell_A": [[2.6382, -1.5232, 0.0], [2.6382, 1.5232, 0.0], [0.0, 0.0, 24.0]], "fractional_positions": {"S": "0.0000 0.0000 0.2993; 0.0000 0.0000 0.4336; 0.3333 0.3333 0.5664; 0.3333 0.3333 0.7007", "W": "0.3333 0.3333 0.3664; 0.6667 0.6667 0.6335"}}, "run_times": ["r²SCAN+rVV10 relaxation in VASP, 8 runs (3 to 6 atoms): 46 to 300 s each on 8 vCPUs (AMD EPYC, Intel Xeon).", "r²SCAN+rVV10 relaxation in VASP, 4 runs (6 atoms): 283 to 304 s each on 16 vCPUs (AMD EPYC, Intel Xeon).", "r²SCAN+rVV10 single point and bands in VASP (6 atoms): 116 s on 16 vCPUs (AMD EPYC).", "r²SCAN+rVV10 single points in VASP (6 atoms): 364 s on 8 vCPUs (AMD EPYC).", "rev-vdW-DF2 relaxation in VASP, 10 runs (3 to 6 atoms): 22 to 218 s each on 8 vCPUs (AMD EPYC).", "rev-vdW-DF2 single point and bands in VASP (6 atoms): 67 s on 8 vCPUs (Intel Xeon).", "rev-vdW-DF2 single point and bands with spin–orbit coupling in VASP (6 atoms): 221 s on 16 vCPUs (AMD EPYC).", "rev-vdW-DF2 single points in VASP (6 atoms): 190 s on 8 vCPUs (Intel Xeon).", "optB86b-vdW relaxation in VASP, 10 runs (3 to 6 atoms): 37 to 144 s each on 8 vCPUs (AMD EPYC, Intel Xeon).", "optB86b-vdW single point and bands in VASP (6 atoms): 73 s on 8 vCPUs (AMD EPYC).", "optB86b-vdW single points in VASP (6 atoms): 202 s on 8 vCPUs (AMD EPYC).", "LDA relaxation in VASP, 10 runs (3 to 6 atoms): 12 to 283 s each on 8 vCPUs (AMD EPYC).", "LDA single point and bands in VASP (6 atoms): 83 s on 8 vCPUs (AMD EPYC).", "LDA single points in VASP (6 atoms): 183 s on 8 vCPUs (AMD EPYC).", "HSE06-D3(BJ) single point in VASP, 3 runs (6 atoms): 314 to 610 s each on 32 vCPUs (AMD EPYC, Intel Xeon).", "r²SCAN+rVV10 single points with spin in VASP (6 atoms): 443 s on 8 vCPUs (AMD EPYC).", "r²SCAN+rVV10 single points of the layers, together and alone, in VASP (6 atoms): 222 s on 8 vCPUs (AMD EPYC)."]}